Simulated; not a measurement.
{"formula": "NiRh3Ge4", "space_group": "Pm", "property": "plasma frequency and Fermi velocity", "method": {"name": "r²SCAN", "program": "The DFT code and BoltzTraP2 26.3.1", "known_error": "In our tests on 28 metals, its plasma frequencies missed the measured ones by 13% in the median and were mostly too high, most of all in the magnets Fe and FeSn, at 1.7 and 2.6 times the measured."}, "notes": ["BoltzTraP2 interpolated the bands from 1220 irreducible k-points. The sums over the Fermi surface are at 300 K, without spin–orbit coupling. The plasma frequency is Drude's, unscreened. All electrons are taken to have one mean free path λ, which isn't calculated. Correlations that make electrons heavier are left out."], "values": {"plasma_frequency_eV": 3.39, "rms_fermi_velocity_1e5_m_per_s": 4.57, "resistivity_times_mean_free_path_1e-16_ohm_m2": 21.9, "lowest_plasma_frequency_eV": 1.66, "highest_plasma_frequency_eV": 5.1, "resistivity_times_mean_free_path_along_best_axis_1e-16_ohm_m2": 10.7, "resistivity_times_mean_free_path_along_worst_axis_1e-16_ohm_m2": 72.3}, "structure": {"cell": {"a": 5.529, "b": 3.396, "c": 6.284, "beta": 90.03}, "sites": [["Ni", "1a", 0, 0, 0], ["Rh", "1a", 0.4996, 0, 0.9048], ["Rh", "1b", 0.4952, 0.5, 0.5032], ["Rh", "1b", 0.9928, 0.5, 0.402], ["Ge", "1a", 0.1883, 0, 0.6317], ["Ge", "1a", 0.6882, 0, 0.2702], ["Ge", "1b", 0.3039, 0.5, 0.1299], ["Ge", "1b", 0.8104, 0.5, 0.7798]], "relaxed_in": "r²SCAN", "starting_structure": "a calculated one from the Open Quantum Materials Database"}, "ground_state": {"method": "r²SCAN", "program": "dft", "energy_above_hull_meV_per_atom": 0, "magnetic_order": "none"}, "notes_on_the_results": {"notes": ["The plasma frequency is 5.10 eV along b, 2.38 along c and 1.66 along a, with a root mean square of 3.39. On their own k-mesh, these sums have 0.31 states per eV and atom at the Fermi level.", "The resistivity times λ is 10.7 × 10⁻¹⁶ Ω m² along b, 34.0 along c and 72.3 along a, with a harmonic mean of 21.9."]}, "run_times": {"this_property": ["r²SCAN single point with band energies, 5 runs (8 atoms, 378 k-points): from 17 s (bands at 171 k-points) to 44 s (bands at 1,220 k-points) on 16 vCPUs (AMD EPYC), summing to 2.1 min.", "BoltzTraP2, band interpolation and Boltzmann transport, 3 runs (8 atoms, 4 bands): from 3 s (171 irreducible k-points) to 7 s (1,220 irreducible k-points) on 4 vCPUs, summing to 13 s.", "Together these used 35 vCPU-minutes."]}}